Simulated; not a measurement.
{"property": "binding energies and charge levels of a defect pair", "host": "β-Ga₂O₃", "formula": "Ga2O3", "space_group": "C2/m", "defect": "Ca on a site of Ga next to Ge on a site of Ga", "symbol": "Ca_Ga–Ge_Ga", "method": "The defects' values and the gaps are calculated by DFT, and not measured. The main ones are the hybrid HSE06's, with PBE0's and r²SCAN's beside them where those were obtained. The program is the DFT code, a plane-wave PAW code, at 420 eV, with one mean-value k-point in each supercell. In every functional the cell is held at r²SCAN's lattice, and the host's sites and the distances between them are r²SCAN's. At each charge r²SCAN relaxed many starts in the small cell (sites, bonds made or broken, spins and random moves), and the best of those in the main cell. HSE06 then relaxed the best few at the charges that might be stable, with further starts where a carrier might settle on one atom. PBE0, whose gap is wider, relaxed HSE06's lowest states again. Charged cells have Kumagai and Oba's correction (Phys. Rev. B 89, 195205), by our own code, with the static permittivity. Band edges are the perfect crystal's in the same functional, a hybrid's from a coarse mesh plus r²SCAN's change to a fine one, and they aren't shifted to the measured gap. As a check of the size, r²SCAN's lowest structures were relaxed again in the large cell. There is no spin–orbit coupling, dispersion term or vibrational energy. Each run's spin is collinear and fixed. Open shells with no net spin were tried only on dangling bonds in a covalent crystal, or where some moments had turned over by themselves. Holes on separate anions were mostly tried only with parallel spins, so their net spin is undecided.", "known_error": "Against 60 measured levels of pairs, most of them in Si and none a deep one in an oxide, this method's HSE06 missed by 0.09 eV on average and by at most 0.42, so close levels or spins may be in the wrong order, and 14 of the 60 came out metastable or at or beyond a band's edge. Against 18 measured binding energies HSE06 missed by 0.21 eV on average and by at most 0.74, nearly always binding too strongly. Other functionals' values weren't checked against measurements. Levels in wide-gap oxides and nitrides are probably less sure, since they move with the share of exact exchange. The large cell moved about 95% of r²SCAN's levels and bindings by 0.09 eV or less, though it tends to move a layered host's further. Searching 61 defects again, with three times the random moves, found a lower state in HSE06 for 5 of them, by 0.2 to 0.5 eV, and at 7 of 183 stable charges.", "definitions": "The two parts are nearest neighbours of their kinds of site, and an interstitial lies beside its partner or on an atom beside it. A binding energy is the separate parts' energy less the pair's, so it's positive where they attract. At a fixed charge the parts share it in the cheapest way that their counted states allow, which may leave a hole (h⁺) or an electron (e⁻) to the crystal. At a given Fermi level each has its own stable charge, and electrons come and go at that level. A neutral defect is the lowest of its neutral state and its charged ones with their carriers given to the crystal, at the band's edge or self-trapped. Each charge has the lowest sites, shape and spin that were found for it, so a level may join states on unlike sites. Levels are thermodynamic. Stable charges, structures and unlabelled values are HSE06's. A level at or just beyond an edge is of a localised state, and may lie inside the real gap, above all where HSE06's is too narrow. Another functional's values are for the same charges, from its own valence band, and may lie outside its own gap. They're left out where no such state was obtained in it, or its lowest isn't counted. A state isn't counted if a carrier has over 30% of its weight spread on the far half of the atoms, so shallow, hydrogen-like levels are missing, and such a donor or acceptor shows as charged across the gap. Nor is one in which the host breaks down at an extreme charge, by joining its anions with more holes than the parts bring or by further atoms leaving their sites, though most that have a milder charge's shape do count, as do most pairs with v_O at +2. Such states weren't searched in full. A state's energy is its cell's less the perfect cell's, with its electrons exchanged at the valence band's top and no reservoir for its atoms. Its nearest atoms are in Å from its middle. An atom's moment is the spin in its share of the cell, which can be a neighbour's dangling bond's. A small v is a vacancy.", "band_gap_eV": {"HSE06": 4.18, "PBE0": 4.9, "r2SCAN": 3.03}, "binding_energies": {"at_fixed_charge": [{"reaction": "Ca_Ga(0) + Ge_Ga(+1) → Ca_Ga–Ge_Ga(+1)", "binding_eV": {"HSE06": 0.23, "PBE0": 0.23, "r2SCAN": 0.21, "r2SCAN_in_the_large_cell": 0.23}}, {"reaction": "Ca_Ga(-1) + Ge_Ga(+1) → Ca_Ga–Ge_Ga(0)", "binding_eV": {"HSE06": 0.5, "PBE0": 0.5, "r2SCAN": 0.49, "r2SCAN_in_the_large_cell": 0.48}}], "by_fermi_level_in_HSE06": [{"fermi_level": "the host's own trapped hole's", "reaction": "Ca_Ga(+1) + Ge_Ga(+1) + e⁻ → Ca_Ga–Ge_Ga(+1)", "binding_eV": {"HSE06": 0.02}}, {"fermi_level": "mid-gap", "reaction": "Ca_Ga(-1) + Ge_Ga(+1) → Ca_Ga–Ge_Ga(0)", "binding_eV": {"HSE06": 0.5}}, {"fermi_level": "the conduction band's bottom", "reaction": "Ca_Ga(-1) + Ge_Ga(+1) → Ca_Ga–Ge_Ga(0)", "binding_eV": {"HSE06": 0.5}}], "between_neutral_defects_in_HSE06": {"binding_eV": {"HSE06": 3.92}, "with_their_carriers_in_the_crystal": ["Ge_Ga(+1)"]}, "further_apart_in_r2SCAN": {"charge": 0, "about": "Some pairings beyond nearest neighbours, on the nearest pair's kinds of site, each relaxed once at its spin, with no search. A negative energy means that it's bound more strongly.", "pairings": [{"sites_apart_Å": 4.47, "energy_above_the_nearest_pair_eV": {"r2SCAN": 0.18}}]}}, "stable_charges_in_HSE06": [1, 0], "charge_transition_levels": [{"transition": "(+1/0)", "above_valence_band_eV": {"HSE06": 0.49, "PBE0": 0.88, "r2SCAN": -0.09, "r2SCAN_in_the_large_cell": -0.04}, "below_conduction_band_in_HSE06_eV": 3.69}], "parts_alone": {"Ca_Ga": {"stable_charges_in_HSE06": [1, 0, -1], "charge_transition_levels": [{"transition": "(+1/0)", "above_valence_band_eV": {"HSE06": 0.45, "PBE0": 0.83, "r2SCAN": -0.67, "r2SCAN_in_the_large_cell": -0.66}, "below_conduction_band_in_HSE06_eV": 3.74}, {"transition": "(0/-1)", "above_valence_band_eV": {"HSE06": 0.77, "PBE0": 1.15, "r2SCAN": 0.2, "r2SCAN_in_the_large_cell": 0.21}, "below_conduction_band_in_HSE06_eV": 3.42}]}, "Ge_Ga": {"stable_charges_in_HSE06": [1], "charge_transition_levels": []}}, "states": [{"method": "HSE06", "charge": 1, "stable_for_fermi_levels_eV": [0.0, 0.49], "net_spin_μB": 1, "structure": "One Ge lies on a 4-fold site of Ga, with 4 O at 1.73 to 1.77 Å. One Ca lies on a 6-fold site of Ga, with 6 O at 2.18 to 2.31 Å. Those two atoms are 3.42 Å apart. Its largest moments, in μB, are 0.85 on O.", "energy_eV": {"HSE06": 1452.244}, "of_which_Kumagai_Oba_correction_eV": 0.185, "nearest_atoms": ["Ge -1.50 0.77 -0.30", "Ca 1.50 -0.77 0.30", "O -0.66 -0.72 -0.07", "O -1.90 0.77 -2.01", "O -0.49 2.19 -0.01", "O -2.71 0.77 0.98", "O 1.96 0.98 -0.91", "O 3.57 -0.80 1.14", "O 1.38 0.91 1.83", "O 1.38 -2.49 1.82", "O 1.89 -2.63 -1.01"], "next_state_found": {"method": "HSE06", "higher_by_eV": {"HSE06": 0.08}, "net_spin_μB": 1, "structure": "One Ca lies on a 6-fold site of Ga, with 6 O at 2.17 to 2.32 Å. One Ge lies on a 4-fold site of Ga, with 4 O at 1.72 to 1.78 Å. Those two atoms are 3.46 Å apart. Its largest moments, in μB, are 0.85 on O."}}, {"method": "HSE06", "charge": 0, "stable_for_fermi_levels_eV": [0.49, 4.18], "net_spin_μB": 0, "structure": "One Ca lies on a 6-fold site of Ga, with 6 O at 2.19 to 2.31 Å. One Ge lies on a 4-fold site of Ga, with 4 O at 1.72 to 1.77 Å. Those two atoms are 3.44 Å apart.", "energy_eV": {"HSE06": 1452.738}, "of_which_Kumagai_Oba_correction_eV": 0, "nearest_atoms": ["Ca 1.50 0.78 0.30", "Ge -1.50 -0.78 -0.30", "O -0.68 0.71 -0.05", "O -1.90 -0.78 -2.00", "O -0.50 -2.20 -0.01", "O -2.72 -0.79 0.99", "O 1.97 2.55 -0.91", "O 1.96 -1.00 -0.90", "O 3.57 0.77 1.17", "O 1.38 2.47 1.85", "O 1.38 -0.93 1.84"], "next_state_found": {"method": "HSE06", "higher_by_eV": {"HSE06": 0.06}, "net_spin_μB": 0, "structure": "One Ca lies on a 6-fold site of Ga, with 6 O at 2.15 to 2.29 Å. One Ge lies on a 4-fold site of Ga, with 4 O at 1.72 to 1.77 Å. Those two atoms are 3.32 Å apart."}}], "search": {"charges_tried": [-2, -1, 0, 1, 2], "r2SCAN_relaxations_in_the_small_cell": 334, "r2SCAN_relaxations_in_the_main_cell": 20, "HSE06_relaxations": 15}, "host_crystal": {"lattice": "relaxed in r²SCAN", "primitive_cell_Å": ["0.0000 3.0389 0.0000", "-1.3883 0.0000 5.6397", "6.1273 -1.5195 0.0024"], "atoms_Å": ["Ga 0.7000 0.0000 1.6630", "Ga 4.0390 1.5195 3.9792", "Ga 3.9246 0.0000 1.0480", "Ga 0.8144 1.5195 4.5941", "O 1.1667 0.0000 3.4363", "O 3.5723 1.5195 2.2059", "O 2.0360 0.0000 0.3591", "O 2.7030 1.5195 5.2830", "O 5.0319 0.0000 4.2674", "O -0.2929 1.5195 1.3748"], "static_permittivity_in_r2SCAN_xx_yy_zz": [10.2, 10.4, 12.2], "supercells": {"small": {"atoms": 80, "nearest_image_Å": 9.5}, "main": {"atoms": 170, "nearest_image_Å": 12.6, "matrix": [[-2, -2, -1], [-4, 1, 0], [1, -1, -2]], "k_point": [0.23, -0.188, -0.083]}, "large": {"atoms": 340, "nearest_image_Å": 16.3}}}, "notes_on_the_results": {"notes_with_values_in_HSE06_unless_they_name_another_method": ["In HSE06 the host traps a hole by itself, 0.24 eV from the band's edge, so a further one that a defect holds no more than 0.05 eV deeper isn't counted."]}, "run_times": ["search of many r²SCAN relaxations, four at a time, in the small cell, 8 runs (80 atoms): 796 to 1,970 s each on 16 vCPUs (AMD EPYC).", "r²SCAN relaxation, in the main cell, 22 runs: 52 to 251 s each on 8 vCPUs (AMD EPYC).", "HSE06 band edges, in the primitive cell (10 atoms): 16 s on 32 vCPUs (AMD EPYC).", "r²SCAN band edges, in the primitive cell, 2 runs (10 atoms): 4 to 44 s each on 32 vCPUs (AMD EPYC).", "HSE06 relaxation, in the main cell, 16 runs: 6 to 38 s each on one H100.", "r²SCAN relaxation, in the large cell: 58 s on 32 vCPUs (AMD EPYC).", "r²SCAN relaxation, in the large cell, 3 runs: 6 to 13 s each on one H100.", "PBE0 relaxation, in the main cell, 4 runs: 6 to 15 s each on one H100.", "PBE0 band edges, in the primitive cell (10 atoms): 13 s on 32 vCPUs (AMD EPYC)."]}